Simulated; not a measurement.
{"formula": "CaTiPt2", "space_group": "P4/mmm", "property": "Bader charges", "method": {"name": "r²SCAN, with Bader's analysis of the density", "program": "our DFT code", "known_error": "In our tests on over 100 crystals, our DFT code's and VASP's mean charges of an element differed by 0.01 e in the median, and by about 0.3 e at most, in perchlorates, where our DFT code's match a calculation with all the electrons."}, "notes": ["A Bader charge is not an oxidation state: in a salt it's usually smaller, and in an alloy it also counts how the atoms share the space.", "Our own script averages the atoms' charges, and gives any maximum of the density on a bond between two like atoms of a non-metal or metalloid to those atoms.", "Electrons between the atoms, as in an electride, count as an atom's unless the density has a maximum there.", "The values leave out spin–orbit coupling."], "values": {"mean_charges_e": {"Ca": 1.35, "Ti": 1.64, "Pt": -1.49}, "mean_basin_volumes_Å3": {"Ca": 13.2, "Ti": 9.1, "Pt": 25.7}}, "structure": {"cell": {"a": 3.198, "c": 7.203}, "sites": [["Ca", "1a", 0, 0, 0], ["Ti", "1b", 0, 0, 0.5], ["Pt", "2h", 0.5, 0.5, 0.3016]], "relaxed_in": "r²SCAN", "starting_structure": "a calculated one from the Alexandria database"}, "ground_state": {"method": "r²SCAN", "program": "our DFT code", "energy_above_hull_meV_per_atom": 30, "magnetic_order": "none"}, "run_times": {"this_property": ["Our DFT code, r²SCAN single point with Bader charges (4 atoms, 2,890 k-points): 16 s on 4 vCPUs (AMD EPYC)."]}}